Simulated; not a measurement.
{"formula": "C6H6N4O3Pb", "space_group": "P-1", "property": "point defect", "of": {"defect": "Cl on O's site", "site": ["O", "2i", 0.2069, 0.1053, 0.017]}, "method": {"name": "HSE06 supercell at one k-point, with the atoms held where r²SCAN+rVV10 left them after a search in PBEsol, and corrected for its size", "program": "VASP 6.6.1, with our DFT code for the band gap and the permittivities, and pydefect 0.10.1 for the correction"}, "notes": ["Only the nearest neighbours are listed, so longer bonds may be left out.", "In such a compound of Pb, HSE06's gap may be too wide as well as too narrow, and the levels' depths err with it.", "The remaining notes are on the crystal's structure and ground state.", "r²SCAN makes azides too stable beside N₂. So an azide can seem stable though the real one would release energy by giving off N₂.", "The gap in r²SCAN+rVV10 is typically 20 to 30% too narrow, by our tests."], "caution": "Some of these results are doubtful; see the notes after them.", "structure": {"cell": {"a": 6.864, "b": 7.92, "c": 8.559, "alpha": 87.19, "beta": 70.17, "gamma": 69.75}, "sites": [["Pb", "2i", 0.0627, 0.4114, 0.2236], ["C", "2i", 0.1636, 0.9075, 0.6363], ["C", "2i", 0.1626, 0.2216, 0.6051], ["C", "2i", 0.2291, 0.0339, 0.5339], ["C", "2i", 0.3257, 0.6893, 0.4183], ["C", "2i", 0.3478, 0.9822, 0.3655], ["C", "2i", 0.3972, 0.807, 0.3069], ["O", "2i", 0.0701, 0.2532, 0.7622], ["O", "2i", 0.1926, 0.343, 0.51], ["O", "2i", 0.2069, 0.1053, 0.017], ["N", "2i", 0.2088, 0.7389, 0.58], ["N", "2i", 0.21, 0.5351, 0.9174], ["N", "2i", 0.3157, 0.6284, 0.9093], ["N", "2i", 0.4226, 0.7165, 0.9025], ["H", "2i", 0.0662, 0.9442, 0.7672], ["H", "2i", 0.1612, 0.1453, 0.9207], ["H", "2i", 0.2842, 0.9754, -0.0049], ["H", "2i", 0.3615, 0.5504, 0.379], ["H", "2i", 0.4036, 0.0774, 0.283], ["H", "2i", 0.4917, 0.7609, 0.1775]], "relaxed_in": "r²SCAN+rVV10", "starting_structure": "a measured one from the Crystallography Open Database"}, "values": {"host_band_gap_eV": 3.6, "stable_charges": [1, 0], "transition_levels": [{"charges": "+1/0", "above_valence_band_eV": null, "below_conduction_band_eV": null}]}, "ground_state": {"method": "r²SCAN+rVV10", "program": "our DFT code", "energy_above_hull_meV_per_atom": 235, "magnetic_order": "none"}, "notes_on_the_results": {"notes": ["Charges from +1 to −1 were calculated, in a supercell of 120 atoms whose images lie 10.6 Å apart. There, at one mean-value k-point, away from Γ, VASP relaxed twelve defect structures with PBEsol, and then, with r²SCAN+rVV10, the best at each charge that the defect held. A relaxation stops, often at its first step in the second functional, once it is predicted to gain under 4 meV more in the first or 8 meV in the second, and that gain is counted. One that runs out of steps may have up to 50 meV left. The size correction (after Kumagai and Oba) uses a static permittivity of 6.1 to 11.1 by axis. Of three sites it is on the one that is lowest at a charge of +1, by 1.09 and 1.15 eV in PBEsol. Its other charges were started only there, and on another site its levels may differ.", "VASP then ran HSE06 on two of the defect's structures and on the perfect cell, with the atoms held. Those are the states that were stable in r²SCAN or might become so, and the hybrid hasn't tested any other charge. The valence-band top is the perfect cell's highest level, moved by r²SCAN's step from its k-point to the true top, and the gap of 3.6 eV is HSE06's by our DFT code. These values leave out spin–orbit coupling, which hardly changes the ground state's gap.", "A carrier is widely spread in the hybrid. In so small a cell its exchange with itself and the size correction then make its level too deep, so that isn't settled.", "As the Fermi level rises through the gap, the defect's charge goes from +1 to 0. (+1/0) isn't settled, and came out 3.20 eV above the valence-band top and 0.39 eV below the conduction-band bottom. No negative state was found to be stable in the gap.", "Counting from the valence-band top, the study from r²SCAN+rVV10's energies, in the same gap, has (+1/0) not settled.", "At a charge of +1, it has 2 H at 1.85 Å, where O had 2 H at 0.98 Å, and lies 0.3 Å off the site, and one H atom has moved 1.2 Å away from the defect's site. At a charge of 0, with one unpaired electron and 56% of the atoms' spin on three C and one O, it has 2 H at 1.83 to 1.85 Å, where O had 2 H at 0.98 Å, and lies 0.4 Å off the site, and one H atom has moved 1.2 Å away from the defect's site.", "At a charge of 0, HSE06 leaves a force of 2.6 eV/Å, net of any in the perfect cell, on an atom, so that state might gain up to some tenths of an eV by relaxing. At a charge of 0 a carrier has a wide orbital, which in so small a cell gains up to 0.11 eV too much by exchange with itself, so it may be bound that much less. At a charge of 0 the structure wasn't relaxed in the hybrid, and may spread the electron too far in so polar a crystal, so its level may be deeper.", "At a charge of −1 the extra electrons spread widely from each of the search's usual starting structures that settled in PBEsol, whose conduction band lies too low. So four distorted starting structures were relaxed again at a k-point where that band lies 0.06 eV higher. None gave a settled structure with those electrons localised in the gap. A DX centre isn't ruled out."], "on_the_method": {"known_error": "Twenty donors' levels were 0.13 eV from measured ones on average, but the eight deeper than 0.1 eV were 0.3 off and the worst 1.2."}}, "run_times": {"this_property": ["Our DFT code, r²SCAN single point, 2 runs (40 atoms): 8 s (36 k-points) and 19 s (120 k-points) on 16 vCPUs (AMD EPYC).", "Our DFT code, r²SCAN single point with band energies, 4 runs (40 atoms): from 12 s (36 k-points, bands at 30 k-points) to 23 s (60 k-points, bands at 4 k-points) on 16 vCPUs (AMD EPYC), summing to 77 s.", "Our DFT code, HSE06 single point with band energies (40 atoms, 36 k-points, bands at 3 k-points): 2.5 min on 32 vCPUs (Intel Xeon).", "Our DFT code, r²SCAN DFPT Γ-point phonons, permittivity and Born charges with their ground state (40 atoms, 48 k-points, further k-points of its own for the field's response): 4.3 min on 16 vCPUs (Intel Xeon).", "pydefect, finite-size charge corrections, 22 runs: 2 to 8 s each on 4 vCPUs, summing to 69 s.", "Its runs, timed or not, include those on the perfect crystal, and the semilocal search for the defect's structures."]}}